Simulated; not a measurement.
{"formula": "Pd8Zn3P2", "space_group": "Cmmm", "property": "plasma frequency and Fermi velocity", "method": {"name": "r²SCAN", "program": "The DFT code and BoltzTraP2 26.3.1", "known_error": "In our tests on 28 metals, its plasma frequencies missed the measured ones by 13% in the median and were mostly too high, most of all in the magnets Fe and FeSn, at 1.7 and 2.6 times the measured."}, "notes": ["BoltzTraP2 interpolated the bands from 1221 irreducible k-points. The sums over the Fermi surface are at 300 K, without spin–orbit coupling. The plasma frequency is Drude's, unscreened. All electrons are taken to have one mean free path λ, which isn't calculated. Correlations that make electrons heavier are left out."], "caution": "The crystal's structure or ground state is in some doubt; see the notes after the results.", "values": {"plasma_frequency_eV": 4.07, "rms_fermi_velocity_1e5_m_per_s": 6.49, "resistivity_times_mean_free_path_1e-16_ohm_m2": 21.2, "lowest_plasma_frequency_eV": 3.69, "highest_plasma_frequency_eV": 4.41, "resistivity_times_mean_free_path_along_best_axis_1e-16_ohm_m2": 19.2, "resistivity_times_mean_free_path_along_worst_axis_1e-16_ohm_m2": 24.5}, "structure": {"cell": {"a": 8.051, "b": 12.482, "c": 3.906}, "sites": [["Pd", "4i", 0, 0.1195, 0], ["Pd", "4i", 0, 0.3456, 0], ["Pd", "8q", 0.2552, 0.1377, 0.5], ["Zn", "2c", 0.5, 0, 0.5], ["Zn", "4g", 0.2621, 0, 0], ["P", "4j", 0, 0.2347, 0.5]], "relaxed_in": "r²SCAN", "starting_structure": "a calculated one from the Alexandria database"}, "ground_state": {"method": "r²SCAN", "program": "dft", "energy_above_hull_meV_per_atom": 70, "magnetic_order": "none"}, "notes_on_the_results": {"notes": ["The plasma frequency is 4.41 eV along a, 4.06 along c and 3.69 along b, with a root mean square of 4.07. On their own k-mesh, these sums have 0.23 states per eV and atom at the Fermi level.", "The resistivity times λ is 19.2 × 10⁻¹⁶ Ω m² along a, 20.5 along c and 24.5 along b, with a harmonic mean of 21.2.", "The remaining notes are on the crystal's structure and ground state.", "The crystal's relaxation moved far from the starting structure."]}, "run_times": {"this_property": ["r²SCAN single point with band energies, 8 runs (13 atoms, 250 k-points): from 14 s (bands at 320 k-points) to 43 s (bands at 611 k-points) on 16 vCPUs, summing to 3.0 min.", "BoltzTraP2, band interpolation and Boltzmann transport, 4 runs (13 atoms, 5 bands): from 5 s (81 irreducible k-points) to 12 s (1,221 irreducible k-points) on 4 vCPUs (AMD EPYC), summing to 32 s.", "Together these used 51 vCPU-minutes."]}}